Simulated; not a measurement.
{"series": "Guests put into the same voids of amorphous Ru₃₇Ta₃₇N₂₆, in which only the guest changes", "guest": "Be", "host": "amorphous Ru₃₇Ta₃₇N₂₆", "what": "One extra Be atom, put in turn into each cell's roomiest void and the roomiest that lies 4.5 Å or more from that, and the lowest way that was found out of the place in which it comes to rest. That can be the site of a host atom, which it has pushed away. These are single hops, often uphill or with neighbours moving too, and not a path across the film.", "method": "Plane-wave PAW DFT in our DFT code, in neutral cells at the host's own lattice, with a Gaussian smearing of 0.1 eV and no vibrational terms. r²SCAN relaxed the atoms to about 0.025 eV/Å, and ran climbing-image elastic bands to 0.06, at the one k-point (¼, ¼, ¼) and without the program's default test that a top has only one unstable direction. Its energies are single points with a search for lower electronic states, on a shifted 2×2×2 mesh, with a smooth cutoff centred on 510 eV, and are extrapolated to no smearing. PBEsol and RPBE have the same structures, scaled to the host's volume in that functional, with no relaxation or search of their own, so a very low barrier can come out negative. They start from r²SCAN's state, or for a foreign guest from V to Ni afresh, with a moment on it.", "search": "The learned potential PET-MAD-S 1.6 let the guest fall, up to six times, to any lower state that it found within 2 Å or behind a barrier under 0.3 eV. It then pulled it in up to 16 directions until it rested in a well 2 Å or more away, and relaxed up to six of those paths. r²SCAN ran up to four of the lowest. From r²SCAN's start, another learned potential then made bands to up to 32 points around the guest, and r²SCAN ran up to three of the lowest. Where r²SCAN met a lower start, both searches proposed again from there, for up to six rounds in all. r²SCAN's lowest band from the last start that moves the guest 1.8 Å or more is given, with any that ends in a well preferred.", "definitions": "The solution energy is the cell's with the guest, less the host's and that of an atom of the guest's element. Where the host relaxed to a lower state once the guest was taken out, that state is the reference (host_settled_by_eV). The barrier is the path's top over its start, and the top over the element is the sum of those two. Any settling of the glass along the path counts in its top and end. An element's reference is its crystal, relaxed in each functional: hexagonal close-packed Be. A rate is (kT/h) exp(−barrier/kT), with that prefactor assumed, for a guest that is already at the start. It ignores the hop back, and so is no rate of diffusion. Neighbours lie within 0.45 Å of the sum of the two covalent radii. Charges and volumes are Bader's, and are null where the program warned of unstable basins at or beside the guest, and for Be, whose charges proved erratic. Moments are Hirshfeld's, and in a host that is otherwise no magnet a small one on the cell alone may be an artefact. atoms_near lists those within 3.6 Å of the guest, by their x, y and z from it in Å. band is at the one k-point, and gives each image's distance of the guest from its start in Å, and its energy in eV. Of the other bands, an unfinished one was usually stopped as too high, so its top is no saddle, and one to no well ends under 0.05 eV below its top. band's_warnings are the program's own codes. estimated_change_at_a_relaxed_volume_eV comes from the pressures and the bulk modulus, and isn't included in any value.", "lab_check": "This missed its check. It rests on three loose measurements of Cu's activation energy, with a mark of 25% on average. The last probably includes the energy of solution, and our mean top over the element is 58% under it. We found no value that we could use for amorphous Ta–N, Ta–Si–N, Ti–Si–N, W–N or a carbide. In 32 scored cases in metallic glasses the same barrier was on average 53% off, and too low in all. So these single hops' barriers and rates shouldn't be taken for those of long-range diffusion. No solution energy was checked.", "known_errors": "Sites differ, so in nitrides and carbides a case's mean solution energy has a standard error of about 0.24 eV (34% of its typical size), and its mean barrier one of 0.23 eV (18%). In other hosts those are 0.16 eV (26%) and 0.18 eV (16%). A missed path leaves a barrier too high, and a missed site leaves a solution energy too high and usually its barrier too low. A settling of the glass that no run exposed counts as binding, and leaves a solution energy too low. The later rounds of the search lowered the first round's top by over 0.1 eV in 161 of 791 voids. In 5% of hops the motion across the top is chiefly the host's, so the barrier of the guest's own step may differ. In 15 cases, a search twice as hard from another seed moved 90 solution energies by a mean of 0.24 eV (31% of their mean size): 22 down and 14 up by over 0.1 eV, and at worst by 2.0. It moved 88 barriers by a mean of 0.29 eV (22% of their mean size): 22 down and 24 up by over 0.1 eV, and at worst by 2.5. It moved those 15 cases' mean barriers by a mean of 0.16 eV (12% of their mean size). Going from the one k-point to the mesh moved 1309 barriers of voids and vacancies by a mean of 0.05 eV (5% of their mean size), and a 3×3×3 mesh then moved 16 voids' barriers by a mean of 0.02 eV (1% of their mean size). VASP's r²SCAN, on the same structures, differed from 23 barriers by a mean of 0.005 eV (0.5% of their mean size). The test of a top's order left 13 voids' barriers unchanged, 12 of them in metallic glasses. Three more, in trial cells of nitrides, gave no comparison, as the repeat found a lower start. No larger cell was tried.", "the_host": {"cells": "3 periodic cells with no surface, chosen from four or five for a low energy and no strong Bragg peak, though so small a cell can be partly ordered or demixed. Learned potentials quenched them from the melt (NEP89, under 1 GPa, at about 40 and 100 K/ps), with springs to keep hot anions from pairing. The learned PET-MAD-S 1.6 annealed each briefly and kept whichever of 540 or more local disturbances, swaps of unlike atoms among them, lowered it, and r²SCAN relaxed it to about zero stress. Such a glass can still settle further, and a deposited film can be more porous, less pure or crystalline.", "atoms_in_a_cell": {"N": 28, "Ru": 40, "Ta": 40}, "in_r²SCAN_without_spin": {"density_g_cm3": 13.24, "one_cell's_rough_bulk_modulus_GPa": 230, "states_at_the_Fermi_level_per_eV_and_atom": 0.48, "mean_Bader_charges_e": {"N": -1.59, "Ru": -0.57, "Ta": 1.68}}}, "over_the_voids": {"solution_energy_eV": {"count": 6, "mean": {"PBEsol": -0.37, "RPBE": -0.25}, "r²SCAN's_range": [-0.5, 0.14], "r²SCAN's_standard_error": 0.11, "methods'_agreement_beyond_0.05_eV": {"on_each_member's_sign": {"agree": 4, "disagree": 0, "too_close_to_tell": 2}, "on_each_pair's_order": {"agree": 8, "disagree": 0, "too_close_to_tell": 7}}}, "barrier_eV": {"count": 6, "mean": {"PBEsol": 1.07, "RPBE": 1.09}, "r²SCAN's_range": [1.96], "r²SCAN's_standard_error": 0.18, "methods'_agreement_beyond_0.05_eV": {"on_each_member's_sign": {"agree": 6, "disagree": 0}, "on_each_pair's_order": {"agree": 13, "disagree": 1, "too_close_to_tell": 1}}}, "top_over_the_element_eV": {"count": 6, "mean": {"PBEsol": 0.7, "RPBE": 0.84}, "r²SCAN's_range": [1.95], "r²SCAN's_standard_error": 0.26, "methods'_agreement_beyond_0.05_eV": {"on_each_member's_sign": {"agree": 5, "disagree": 1}, "on_each_pair's_order": {"agree": 14, "disagree": 0, "too_close_to_tell": 1}}}}, "voids": [{"cell": 1, "solution_energy_eV": {"r²SCAN": -0.5, "PBEsol": -0.65, "RPBE": -0.59}, "barrier_eV": {"r²SCAN": 0.95, "PBEsol": 0.97, "RPBE": 0.98}, "top_over_the_element_eV": {"r²SCAN": 0.44, "PBEsol": 0.32, "RPBE": 0.39}, "end_over_start_eV": {"r²SCAN": 0.46, "PBEsol": 0.48, "RPBE": 0.56}, "log10_of_the_hop's_rate_per_s": {"100 °C": {"r²SCAN": 0.1, "PBEsol": -0.2, "RPBE": -0.4, "spread": 0.5}, "400 °C": {"r²SCAN": 6.1, "PBEsol": 5.9, "RPBE": 5.8, "spread": 0.3}}, "in_r²SCAN": {"start's_distance_from_the_void_Å": 0.3, "at_the_start": {"neighbours": {"N": {"count": 2, "shortest_Å": 1.66, "mean_Å": 1.67}, "Ru": {"count": 3, "shortest_Å": 2.37, "mean_Å": 2.43}, "Ta": {"count": 3, "shortest_Å": 2.62, "mean_Å": 2.66}}, "charge_e": null, "moment_μB": 0.0, "atoms_near": "N -0.55 1.54 0.29; N 1.51 -0.56 0.43; Ru -2.32 -0.49 -0.03; Ru -0.49 -1.58 -1.82; Ru 1.08 1.98 -1.00; N 0.32 0.20 -2.55; Ta 0.78 -2.47 0.40; Ta -0.58 1.06 2.36; Ta 2.06 -0.56 -1.64; Ru 1.41 -0.68 2.60; Ru -1.25 -2.15 2.08; Ta -1.72 0.68 -2.70; N -0.84 -3.29 -0.80; N 1.35 1.37 2.91"}, "host_atoms_displaced_over_1_Å_at_the_start": {}, "rise_in_the_cell's_pressure_on_insertion_GPa": 1.23, "estimated_change_at_a_relaxed_volume_eV": {"solution_energy": -0.02, "barrier": 0.01}, "at_the_top": {"neighbours": {"N": {"count": 2, "shortest_Å": 1.59, "mean_Å": 1.62}, "Ru": {"count": 2, "shortest_Å": 2.24, "mean_Å": 2.36}, "Ta": {"count": 3, "shortest_Å": 2.43, "mean_Å": 2.74}}, "charge_e": null, "moment_μB": 0.0}, "moving_most_across_the_top": "the guest", "at_the_end": {"neighbours": {"N": {"count": 3, "shortest_Å": 1.62, "mean_Å": 1.67}, "Ru": {"count": 2, "shortest_Å": 2.35, "mean_Å": 2.43}, "Ta": {"count": 6, "shortest_Å": 2.46, "mean_Å": 2.77}}, "charge_e": null, "moment_μB": 0.0}, "jump_Å": 2.23, "neighbours_left_behind": 4, "other_atoms_that_moved_over_1_Å": [], "band": [[0.0, 0.0], [0.1, 0.42], [0.2, 0.45], [0.8, 0.99], [1.2, 0.67], [1.6, 0.59], [2.0, 0.67], [2.2, 0.5]], "other_bands'_tops_eV": ["0.99", "2.01 (unfinished)", "2.34 (unfinished)"], "moved_with_spin": false, "rise_in_the_cell's_pressure_from_start_to_top_GPa": -0.15}}, {"cell": 1, "solution_energy_eV": {"r²SCAN": -0.02, "PBEsol": 0.02, "RPBE": -0.23}, "barrier_eV": {"r²SCAN": 1.96, "PBEsol": 1.84, "RPBE": 1.93}, "top_over_the_element_eV": {"r²SCAN": 1.95, "PBEsol": 1.86, "RPBE": 1.71}, "end_over_start_eV": {"r²SCAN": 1.36, "PBEsol": 1.36, "RPBE": 1.38}, "log10_of_the_hop's_rate_per_s": {"100 °C": {"r²SCAN": -13.6, "PBEsol": -12.0, "RPBE": -13.2, "spread": 1.6}, "400 °C": {"r²SCAN": -1.6, "PBEsol": -0.7, "RPBE": -1.3, "spread": 0.9}}, "in_r²SCAN": {"start's_distance_from_the_void_Å": 0.7, "at_the_start": {"neighbours": {"N": {"count": 2, "shortest_Å": 1.66, "mean_Å": 1.68}, "Ta": {"count": 6, "shortest_Å": 2.44, "mean_Å": 2.64}}, "charge_e": null, "moment_μB": 0.0, "atoms_near": "N 0.78 0.44 1.40; N 0.61 -1.51 -0.47; Ta 2.29 -0.66 0.54; Ta -0.82 1.61 1.73; Ta 0.85 -0.47 -2.41; Ta -0.21 2.46 -1.08; Ta -2.62 0.71 -0.51; Ta -1.18 -2.40 -0.96; Ru 2.16 1.45 -1.53; N -2.55 0.59 1.57; Ru 1.93 2.13 1.14; N -1.31 -1.15 -2.64; Ta -2.16 -1.40 1.87; N -0.37 -1.31 2.97; N -1.91 1.60 -2.22; N -1.34 -3.10 1.09"}, "host_atoms_displaced_over_1_Å_at_the_start": {"N": 1}, "rise_in_the_cell's_pressure_on_insertion_GPa": 2.32, "estimated_change_at_a_relaxed_volume_eV": {"solution_energy": -0.1, "barrier": 0.02}, "at_the_top": {"neighbours": {"N": {"count": 1, "shortest_Å": 1.66, "mean_Å": 1.66}, "Ru": {"count": 4, "shortest_Å": 2.1, "mean_Å": 2.42}, "Ta": {"count": 2, "shortest_Å": 2.32, "mean_Å": 2.32}}, "charge_e": null, "moment_μB": 0.0, "atoms_near": "N 0.65 -1.35 0.73; Ru 2.07 0.13 0.34; Ta -1.12 -1.07 1.73; Ta -0.57 0.86 -2.09; Ru -2.23 0.67 -0.15; Ru 0.42 2.43 0.38; Ru 0.47 0.91 2.56; N -2.53 -1.40 0.23; Ru 1.92 -0.43 -2.38; N 0.33 2.65 -1.92; Ta 2.00 -2.62 -0.17; Ta -2.01 1.81 2.10; Ta 2.40 2.20 -1.26; Ta -2.61 -1.73 -1.72"}, "moving_most_across_the_top": "the guest", "at_the_end": {"neighbours": {"Ru": {"count": 4, "shortest_Å": 2.06, "mean_Å": 2.21}, "Ta": {"count": 3, "shortest_Å": 2.32, "mean_Å": 2.41}}, "charge_e": null, "moment_μB": 0.0}, "jump_Å": 3.41, "neighbours_left_behind": 6, "other_atoms_that_moved_over_1_Å": [], "band": [[0.0, 0.0], [0.1, 0.25], [0.1, 0.2], [0.3, 0.24], [0.8, 0.38], [1.1, 0.73], [1.6, 1.5], [2.1, 1.83], [2.6, 1.65], [3.1, 1.43], [3.4, 1.2]], "other_bands'_tops_eV": ["1.83", "2.33", "2.01 (unfinished)", "2.33 (unfinished)", "2.36 (unfinished)"], "moved_with_spin": false, "rise_in_the_cell's_pressure_from_start_to_top_GPa": -0.3}}, {"cell": 2, "solution_energy_eV": {"r²SCAN": -0.41, "PBEsol": -0.68, "RPBE": -0.33}, "barrier_eV": {"RPBE": 0.62}, "top_over_the_element_eV": {"PBEsol": -0.14, "RPBE": 0.28}, "end_over_start_eV": {"PBEsol": 0.6, "RPBE": 0.55}, "log10_of_the_hop's_rate_per_s": {"100 °C": {"r²SCAN": 3.6, "PBEsol": 5.6, "RPBE": 4.6, "spread": 2.0}, "400 °C": {"r²SCAN": 8.0, "PBEsol": 9.1, "RPBE": 8.5, "spread": 1.1}}, "in_r²SCAN": {"start's_distance_from_the_void_Å": 3.3, "at_the_start": {"neighbours": {"N": {"count": 2, "shortest_Å": 1.65, "mean_Å": 1.66}, "Ru": {"count": 1, "shortest_Å": 2.38, "mean_Å": 2.38}, "Ta": {"count": 6, "shortest_Å": 2.6, "mean_Å": 2.81}}, "charge_e": null, "moment_μB": 0.0}, "host_atoms_displaced_over_1_Å_at_the_start": {}, "rise_in_the_cell's_pressure_on_insertion_GPa": 0.03, "estimated_change_at_a_relaxed_volume_eV": {"solution_energy": 0.0, "barrier": 0.0}, "at_the_top": {"neighbours": {"N": {"count": 3, "shortest_Å": 1.73, "mean_Å": 1.85}, "Ta": {"count": 5, "shortest_Å": 2.47, "mean_Å": 2.72}}, "charge_e": null, "moment_μB": 0.0}, "moving_most_across_the_top": "the guest", "at_the_end": {"neighbours": {"N": {"count": 2, "shortest_Å": 1.63, "mean_Å": 1.67}, "Ta": {"count": 5, "shortest_Å": 2.4, "mean_Å": 2.66}}, "charge_e": null, "moment_μB": 0.0}, "jump_Å": 2.38, "neighbours_left_behind": 6, "other_atoms_that_moved_over_1_Å": [], "band": [[0.0, 0.0], [0.2, 0.07], [0.7, 0.29], [1.1, 0.74], [1.6, 0.49], [1.8, 0.65], [2.1, 0.69], [2.4, 0.62]], "band's_warnings": ["neb_end_point"], "other_bands'_tops_eV": ["0.85", "0.97", "1.01 (unfinished)", "1.14 (unfinished)", "1.01 (unfinished)"], "moved_with_spin": false, "rise_in_the_cell's_pressure_from_start_to_top_GPa": -0.32}}, {"cell": 2, "solution_energy_eV": {"r²SCAN": -0.37, "PBEsol": -0.49, "RPBE": -0.2}, "barrier_eV": {"PBEsol": 0.89, "RPBE": 0.85}, "top_over_the_element_eV": {"PBEsol": 0.4, "RPBE": 0.65}, "end_over_start_eV": {"PBEsol": 0.11, "RPBE": 0.02}, "log10_of_the_hop's_rate_per_s": {"100 °C": {"r²SCAN": -1.3, "PBEsol": 0.9, "RPBE": 1.4, "spread": 2.7}, "400 °C": {"r²SCAN": 5.3, "PBEsol": 6.5, "RPBE": 6.8, "spread": 1.5}}, "in_r²SCAN": {"start's_distance_from_the_void_Å": 1.2, "at_the_start": {"neighbours": {"N": {"count": 4, "shortest_Å": 1.67, "mean_Å": 1.76}, "Ta": {"count": 5, "shortest_Å": 2.4, "mean_Å": 2.71}}, "charge_e": null, "moment_μB": 0.0}, "host_atoms_displaced_over_1_Å_at_the_start": {}, "rise_in_the_cell's_pressure_on_insertion_GPa": 0.27, "estimated_change_at_a_relaxed_volume_eV": {"solution_energy": 0.0, "barrier": -0.01}, "at_the_top": {"neighbours": {"N": {"count": 2, "shortest_Å": 1.56, "mean_Å": 1.57}, "Ru": {"count": 1, "shortest_Å": 2.45, "mean_Å": 2.45}, "Ta": {"count": 4, "shortest_Å": 2.36, "mean_Å": 2.55}}, "charge_e": null, "moment_μB": 0.0}, "moving_most_across_the_top": "the guest", "at_the_end": {"neighbours": {"N": {"count": 2, "shortest_Å": 1.62, "mean_Å": 1.63}, "Ru": {"count": 2, "shortest_Å": 2.12, "mean_Å": 2.43}, "Ta": {"count": 5, "shortest_Å": 2.34, "mean_Å": 2.54}}, "charge_e": null, "moment_μB": 0.0}, "jump_Å": 1.99, "neighbours_left_behind": 4, "other_atoms_that_moved_over_1_Å": [], "band": [[0.0, 0.0], [0.1, 0.05], [0.2, 0.17], [0.5, 0.26], [0.8, 0.49], [1.0, 0.8], [1.3, 1.07], [1.6, 0.82], [1.8, 0.54], [1.9, 0.33], [2.0, 0.29]], "band_ended_unconverged_with_forces_eV_Å": {"at_its_top": 0.056, "largest": 0.234}, "other_bands'_tops_eV": ["1.46 (unfinished)", "1.65 (unfinished)", "2.00 (unfinished)", "2.52 (unfinished)", "2.85 (unfinished)", "1.41 (unfinished)"], "moved_with_spin": false, "rise_in_the_cell's_pressure_from_start_to_top_GPa": 0.33}}, {"cell": 3, "solution_energy_eV": {"r²SCAN": -0.46, "PBEsol": -0.47, "RPBE": -0.28}, "barrier_eV": {"r²SCAN": 1.18, "PBEsol": 1.07, "RPBE": 1.04}, "top_over_the_element_eV": {"r²SCAN": 0.72, "PBEsol": 0.6, "RPBE": 0.76}, "end_over_start_eV": {"r²SCAN": 0.52, "PBEsol": 0.45, "RPBE": 0.46}, "log10_of_the_hop's_rate_per_s": {"100 °C": {"r²SCAN": -3.1, "PBEsol": -1.5, "RPBE": -1.2, "spread": 1.9}, "400 °C": {"r²SCAN": 4.3, "PBEsol": 5.1, "RPBE": 5.4, "spread": 1.1}}, "in_r²SCAN": {"start's_distance_from_the_void_Å": 1.0, "at_the_start": {"neighbours": {"N": {"count": 3, "shortest_Å": 1.62, "mean_Å": 1.67}, "Ru": {"count": 1, "shortest_Å": 2.47, "mean_Å": 2.47}, "Ta": {"count": 4, "shortest_Å": 2.43, "mean_Å": 2.59}}, "charge_e": null, "moment_μB": 0.0}, "host_atoms_displaced_over_1_Å_at_the_start": {}, "rise_in_the_cell's_pressure_on_insertion_GPa": 0.73, "estimated_change_at_a_relaxed_volume_eV": {"solution_energy": -0.01, "barrier": -0.01}, "at_the_top": {"neighbours": {"N": {"count": 2, "shortest_Å": 1.59, "mean_Å": 1.59}, "Ta": {"count": 5, "shortest_Å": 2.44, "mean_Å": 2.7}}, "charge_e": null, "moment_μB": 0.0, "atoms_near": "N -0.29 1.55 0.11; N -0.25 -1.54 -0.28; Ta 1.69 1.71 0.42; N 1.91 0.02 1.53; N -0.72 -0.03 2.41; Ta 1.91 -1.70 0.04; Ta -2.18 -0.94 -0.94; N -2.62 0.38 0.54; Ta -1.59 1.78 1.77; N 1.07 1.12 -2.55; Ta -0.70 2.34 -1.74; Ru -0.55 -0.01 -2.96; Ru -1.55 -2.96 0.78; Ta 2.93 0.53 -1.96; Ta -0.17 -3.13 -1.74; Ta -0.36 -2.00 2.96"}, "moving_most_across_the_top": "the guest", "at_the_end": {"neighbours": {"N": {"count": 2, "shortest_Å": 1.69, "mean_Å": 1.69}, "Ru": {"count": 2, "shortest_Å": 2.16, "mean_Å": 2.31}, "Ta": {"count": 5, "shortest_Å": 2.43, "mean_Å": 2.68}}, "charge_e": null, "moment_μB": 0.0}, "jump_Å": 2.81, "neighbours_left_behind": 6, "other_atoms_that_moved_over_1_Å": [], "band": [[0.0, 0.0], [0.5, 0.31], [0.7, 0.36], [0.9, 0.34], [0.9, 0.57], [1.4, 1.28], [2.1, 0.78], [2.4, 0.64], [2.7, 1.05], [2.8, 0.87], [2.8, 0.51]], "other_bands'_tops_eV": ["1.28", "1.36", "1.36", "1.85 (unfinished)"], "moved_with_spin": false, "rise_in_the_cell's_pressure_from_start_to_top_GPa": 0.26}}, {"cell": 3, "solution_energy_eV": {"r²SCAN": 0.14, "PBEsol": 0.02, "RPBE": 0.1}, "barrier_eV": {"r²SCAN": 1.22, "PBEsol": 1.11, "RPBE": 1.14}, "top_over_the_element_eV": {"r²SCAN": 1.36, "PBEsol": 1.14, "RPBE": 1.24}, "end_over_start_eV": {"r²SCAN": 0.79, "PBEsol": 0.77, "RPBE": 0.87}, "log10_of_the_hop's_rate_per_s": {"100 °C": {"r²SCAN": -3.6, "PBEsol": -2.1, "RPBE": -2.4, "spread": 1.5}, "400 °C": {"r²SCAN": 4.0, "PBEsol": 4.8, "RPBE": 4.6, "spread": 0.8}}, "in_r²SCAN": {"start's_distance_from_the_void_Å": 0.6, "at_the_start": {"neighbours": {"Ru": {"count": 2, "shortest_Å": 2.21, "mean_Å": 2.23}, "Ta": {"count": 6, "shortest_Å": 2.43, "mean_Å": 2.63}}, "charge_e": null, "moment_μB": 0.0, "atoms_near": "Ru 0.40 1.52 -1.56; Ru 0.09 -2.23 0.22; Ta 1.29 -0.49 2.00; Ta -0.82 1.63 1.64; Ta -0.84 -0.86 -2.16; Ta 2.20 -0.67 -1.04; Ta -2.40 -1.55 0.40; N -2.58 0.40 1.29; Ta -2.53 1.48 -0.58; N -2.63 -0.43 -1.36; N 2.44 1.40 -1.10; N -0.44 -0.02 3.06; Ta 2.08 2.46 0.59; N -1.49 2.27 -2.22; N 0.62 3.48 -0.59"}, "host_atoms_displaced_over_1_Å_at_the_start": {"N": 1}, "rise_in_the_cell's_pressure_on_insertion_GPa": 1.05, "estimated_change_at_a_relaxed_volume_eV": {"solution_energy": -0.02, "barrier": -0.01}, "at_the_top": {"neighbours": {"N": {"count": 2, "shortest_Å": 1.69, "mean_Å": 1.88}, "Ru": {"count": 2, "shortest_Å": 2.22, "mean_Å": 2.45}, "Ta": {"count": 6, "shortest_Å": 2.36, "mean_Å": 2.69}}, "charge_e": null, "moment_μB": 0.0, "atoms_near": "N -1.54 0.68 0.21; N 0.43 0.34 2.00; Ru 0.82 -1.93 -0.71; Ta 0.01 2.26 0.69; Ta -1.80 -1.33 -0.79; Ta 2.21 -0.09 1.06; Ru 0.07 -1.81 1.98; Ta 0.18 -0.47 -2.92; Ta -1.56 0.53 2.47; Ta -1.73 1.90 -1.60; N -1.72 0.01 -2.52; Ru 1.23 1.84 -2.38"}, "moving_most_across_the_top": "the guest", "at_the_end": {"neighbours": {"N": {"count": 2, "shortest_Å": 1.7, "mean_Å": 1.75}, "Ru": {"count": 3, "shortest_Å": 2.31, "mean_Å": 2.4}, "Ta": {"count": 4, "shortest_Å": 2.55, "mean_Å": 2.65}}, "charge_e": null, "moment_μB": 0.0}, "jump_Å": 2.37, "neighbours_left_behind": 4, "other_atoms_that_moved_over_1_Å": ["Ta 1.0"], "band": [[0.0, 0.0], [0.0, 0.0], [0.5, 0.57], [1.3, 1.24], [1.9, 0.96], [2.3, 0.79], [2.4, 0.7]], "other_bands'_tops_eV": ["1.24", "1.24", "1.41 (unfinished)"], "moved_with_spin": false, "rise_in_the_cell's_pressure_from_start_to_top_GPa": 0.16}}], "run_times": ["a search for paths on the learned potential PET-MAD-S 1.6 (109 atoms): 4,370 s on 16 vCPUs (AMD EPYC).", "r²SCAN relaxations and elastic bands in our DFT code, for a guest in a void, 13 runs (109 atoms): 40 to 135 s each on one H100.", "searches for saddles and their ends with a learned potential, and not DFT, 6 runs (109 atoms): 38 to 93 s each on one shared H100.", "searches for lower electronic states, and single points in r²SCAN, PBEsol and RPBE, in our DFT code, 7 runs (108 to 109 atoms): 48 to 154 s each on one H100.", "a search for paths on the learned potential PET-MAD-S 1.6 (109 atoms): 2,485 s on 4 vCPUs (Intel Xeon).", "r²SCAN relaxation of an element's crystal in our DFT code (2 atoms): 7 s on 8 vCPUs (AMD EPYC).", "PBEsol relaxation of an element's crystal in our DFT code (2 atoms): 6 s on 8 vCPUs (AMD EPYC).", "RPBE relaxation of an element's crystal in our DFT code (2 atoms): 6 s on 8 vCPUs (AMD EPYC).", "searches for lower electronic states, and single points in r²SCAN, PBEsol and RPBE, in our DFT code, 2 runs (108 atoms): 45 to 55 s each on one H200."]}